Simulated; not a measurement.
{"formula": "MoN", "space_group": "P-6m2", "property": "barrier to an atom's migration", "of": {"atom": "N", "mechanism": "vacancy", "path": "the easiest"}, "method": {"name": "r²SCAN in a supercell, on paths from nudged elastic bands in the learned potential PET-MAD", "program": "The DFT code, with UPET 0.3.1 and ASE 3.30 for the paths"}, "notes": ["The barrier is the least energy, above the lowest form of one isolated vacancy, at which the hops that were found join into an endless path. The energy to make the vacancy, its binding to other defects, and zero-point motion are left out.", "The supercell has 54 atoms and repeats every 8.5 Å, with the crystal's lattice held. The vacancy is neutral, since the crystal is a metal.", "The potential's own figures and the size corrections come from structures that the learned potential PET-MAD relaxed and DFT didn't. The potential was trained on r²SCAN.", "Each energy has its own size correction, for the strain between the defect and its periodic copies, which the potential finds in a cell of 324 atoms.", "The search follows a limited number of forms and hops, and can miss a lower path.", "Fixed settings of the search for hops, unless a run says otherwise: BFGS relaxes the defect's forms to 0.015 eV/Å or for 150 steps, whichever comes first. Each hop is first relaxed halfway along, in up to 5 of the roomiest ways past the atoms in between. Only hops that may bear on a barrier, and a few more, get a band, by one of those ways. Another way gets one only if its middle lies below that band's top, so a lower way can be missed. A band starts with 5 to 9 images between its ends, and has springs of 1 eV/Å² and the improved tangent. FIRE moves it to 0.3 eV/Å or for 25 steps, and then, with its top image climbing and looser limits for the others, to 0.04 eV/Å or for 80 steps. A band that passes a resting place is split there. A top image that hasn't settled is then moved on its own, by BFGS. A hop is given up if its ends relax to other places, if over 0.12 eV/Å is left on its top image, or if an atom jumps over 2.2 Å between images. In a larger cell BFGS relaxes each form and saddle to 0.01 eV/Å or for 110 steps, with a saddle kept from moving along its band. Any band still running 120 minutes into the search is stopped, and so is any relaxation at 180 minutes.", "Fixed settings of DFT's correction of a hop: it takes up to 10 quasi-Newton steps, which start from the potential's force constants and move no atom over 0.2 Å. They end once the next is predicted to change the energy by under 0.02 eV, or 0.06 after the last that is allowed, and that change is added. A saddle whose first forces reach 0.15 eV/Å (rms) is also tested by a step off it, if any step is left."], "caution": "The crystal's structure or ground state is in some doubt; see the notes after the results.", "structure": {"cell": {"a": 2.862, "c": 2.84}, "sites": [["Mo", "1a", 0, 0, 0], ["N", "1d", "1/3", "2/3", 0.5]], "relaxed_in": "r²SCAN", "starting_structure": "a calculated one from the Open Quantum Materials Database"}, "values": {"barrier_eV": 1.67, "path_crosses_the_crystal": "in the ab plane", "hops_calculated_in_DFT": [{"between": "two N sites", "length_Å": 2.86, "direction": "along a", "saddle_above_the_lowest_form_eV": 1.67}], "neighbours_of_the_moving_atom": {"at_the_limiting_saddle": "4 Mo at 1.97 to 2.12 Å and 1 N at 2.36 Å", "nearest_other_atom_there": "Mo at 2.63 Å", "nearest_Mo_there_had_they_not_moved": "1.90 to 2.18 Å", "nearest_Mo_when_it_is_on_its_lattice_site": "6 at 2.18 Å"}, "size_correction_in_the_barrier_eV": -0.09, "by_the_learned_potential_alone": {"barrier_eV": 1.69, "energies_along_the_limiting_hop_without_size_correction_eV": [0.0, 0.29, 1.17, 1.78, 1.25, 1.78, 1.16, 0.29, 0.0], "limiting_hop_bows_by_Å": 0.6}}, "ground_state": {"method": "r²SCAN", "program": "dft", "energy_above_hull_meV_per_atom": 140, "magnetic_order": "none"}, "notes_on_the_results": {"notes": ["In the potential, and before any correction for the cell's size, the limiting hop has a resting place on the way, 0.53 eV below the saddle.", "On the potential's vacancy and saddle, r²SCAN found forces of 0.26 eV/Å (rms). Relaxing them in r²SCAN moved atoms by up to 0.08 Å. That took 2 steps for the vacancy and 2 steps for the saddle.", "Of 3 candidate hops, the potential has a finished band for 2. With no correction for the cell's size, it has the limiting hop's top at 1.78 eV. The lowest hop that this calculation left to the potential is one of 2.84 Å along c, with its top at 2.40 eV. Those with no finished band include one of 4.03 Å along ⟨101⟩, whose roughly relaxed middle lies at 3.73 eV.", "Joining hops into one network in all three directions takes 2.01 eV, by a calculation that rests partly on structures which only the potential relaxed.", "In the supercell the potential has 1.78 eV for the saddle that limits its own easiest path, and on the same structures, with no atom moved, a second potential, PET-OMat, has 1.68 eV.", "The remaining notes are on the crystal's structure and ground state.", "Another structure of this formula, a measured one (COD 1532798) in space group P6_3mc, lies 107 meV per atom below the crystal."]}, "run_times": {"this_property": ["The learned potential PET-MAD, relaxations and nudged elastic bands for a vacancy's hops, then single points of the smaller cell in PET-OMat (53 atoms, at least 2 paths, minima and saddles relaxed again with 323 atoms): 2.6 min on 16 vCPUs (AMD EPYC).", "The learned potential PET-MAD, finite-difference Hessian to precondition DFT's steps, 2 runs (53 atoms): 31 to 33 s each on 4 vCPUs (Intel Xeon).", "r²SCAN single point, 7 runs (53 atoms, 5×5×5 k-mesh): 24 s to 2.4 min each on 16 vCPUs (AMD EPYC), summing to 7.7 min.", "Together these used 2.8 vCPU-hours."]}}